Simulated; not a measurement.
{"formula": "BaRuSbO6", "space_group": "P312", "property": "lattice thermal conductivity", "of": {"temperature_K": 600}, "method": {"name": "the phonons' Boltzmann equation with three-phonon, four-phonon and isotope scattering but none by spins, and wave-like tunnelling between branches, on forces from r²SCAN", "program": "The DFT code, phono3py 4.13 and FourPhonon 1.3, with our own scripts for the force constants", "known_error": "In our test of r²SCAN near 300 K on 44 crystals that are bonded in three dimensions, it lay typically 13% above single crystals' measured values and 50% above polycrystals', and one in ten was off by a factor of 2. None of those was a metal or a magnet, or held hydrogen."}, "notes": ["The crystal is taken as perfectly ordered, and any mixing of its elements on one kind of site, as in a solid solution, would usually lower the conductivity, and greatly if their masses differ widely.", "The conductivity is a mean over directions, for the perfect lattice as it is at 0 K, whether or not that survives to this temperature.", "The force constants were fitted to the forces in 78 randomly displaced supercells, with Born charges found by perturbation theory with PBEsol+U, on the crystal as relaxed in that, with a U of 3.5 eV on Ru.", "The strongest bonds set the cubic forces' share, which says little of a loosely held atom.", "The carriers' medians are weighted by the heat that each mode carries, and that of the free path needn't be the product of the other two. These medians follow whichever modes still carry the heat, so more scattering can raise them.", "The carriers' speed along a direction is only its part that way, and the figures that name no direction are of the mean.", "Branches are counted from the lowest at each wavevector.", "The phonons' mesh has 1,089 wavevectors, and a listed mode's share of the heat is that of all its equivalent wavevectors together. The modes nearest Γ also stand for the longer waves that the mesh misses, so their shares, and those of the lowest frequencies, depend on the mesh.", "Tunnelling between branches is in the conductivity, and is left out of the shares of the heat and of the medians.", "The heat capacity and the diffusivity too are the vibrations' alone.", "Wavevectors q are in the reciprocal axes of the conventional cell.", "The values leave out spin–orbit coupling.", "The remaining notes are on the crystal's structure and ground state.", "The magnetic orders were compared without spin–orbit coupling, which is strong on Ru, and can change which is lowest.", "r²SCAN can choose the wrong magnetic order, or give one to a crystal that really has none."], "caution": "The crystal's structure or ground state is in some doubt; see the notes after the results.", "structure": {"cell": {"a": 5.273, "c": 5.782}, "sites": [["Ba", "1a", 0, 0, 0], ["Ru", "1d", "1/3", "2/3", 0.5], ["Sb", "1f", "2/3", "1/3", 0.5], ["O", "6l", 0.0054, 0.3849, 0.6901]], "relaxed_in": "r²SCAN", "starting_structure": "a calculated one from the Alexandria database"}, "values": {"conductivity_W_per_m_K": 3.2, "conductivity_by_axis_W_per_m_K": {"a": 3.9, "b": 3.9, "c": 1.8}, "isotopically_pure_conductivity_W_per_m_K": 3.2, "conductivity_in_100_nm_grains_W_per_m_K": 2.7, "conductivity_by_axis_within_one_100_nm_grain_W_per_m_K": {"a": 3.4, "b": 3.4, "c": 1.4}, "frequency_below_which_heat_is_carried_in_100_nm_grains_cm-1": {"50%": 75, "90%": 275}, "percent_of_heat_by_the_lowest_three_branches_in_100_nm_grains": 59, "lattice_thermal_diffusivity_mm2_per_s": 1.3, "isochoric_heat_capacity_MJ_per_m3_K": 2.48, "heat_carriers": {"median_free_path_nm": 10, "median_speed_km_per_s": 2.6, "median_lifetime_ps": 4.6, "percent_of_heat_capacity_that_carries_half_the_heat": 2.8}, "heat_carriers_along_the_best_direction": {"median_speed_km_per_s": 2.0, "median_lifetime_ps": 4.4, "percent_of_heat_capacity_that_carries_half_the_heat": 1.9}, "heat_carriers_along_the_worst_direction": {"median_speed_km_per_s": 1.6, "median_lifetime_ps": 6.0, "percent_of_heat_capacity_that_carries_half_the_heat": 0.6}, "frequency_below_which_heat_is_carried_cm-1": {"50%": 66, "90%": 266}, "percent_of_heat_by_frequency_cm-1": {"0 to 50": 34, "50 to 100": 35, "100 to 150": 8, "150 to 200": 8, "200 to 250": 3, "250 to 300": 7, "over 300": 5}, "percent_of_heat_by_branch": {"1": 18, "2": 21, "3": 25, "4": 3, "5": 2, "6": 5, "7 to 27": 24}, "modes_that_carry_the_most_heat": [{"branch": 3, "at": "q = (1/11, 0, 0)", "equivalent_wavevectors": 6, "frequency_cm-1": 40, "speed_km_per_s": 5.8, "lifetime_ps": 21, "percent_of_heat": 7.0}, {"branch": 2, "at": "q = (1/11, 0, 1/9)", "equivalent_wavevectors": 12, "frequency_cm-1": 25, "speed_km_per_s": 2.7, "lifetime_ps": 26, "percent_of_heat": 3.2}, {"branch": 3, "at": "q = (1/11, 0, 1/9)", "equivalent_wavevectors": 12, "frequency_cm-1": 47, "speed_km_per_s": 5.2, "lifetime_ps": 6.5, "percent_of_heat": 3.0}, {"branch": 3, "at": "q = (0, 0, 1/9)", "equivalent_wavevectors": 2, "frequency_cm-1": 28, "speed_km_per_s": 4.3, "lifetime_ps": 36, "percent_of_heat": 2.4}, {"branch": 1, "at": "q = (1/11, 0, 1/9)", "equivalent_wavevectors": 12, "frequency_cm-1": 24, "speed_km_per_s": 3.1, "lifetime_ps": 9.3, "percent_of_heat": 1.6}, {"branch": 3, "at": "q = (1/11, 1/11, 0)", "equivalent_wavevectors": 6, "frequency_cm-1": 66, "speed_km_per_s": 4.7, "lifetime_ps": 7.9, "percent_of_heat": 1.3}, {"branch": 2, "at": "q = (1/11, 1/11, 0)", "equivalent_wavevectors": 6, "frequency_cm-1": 34, "speed_km_per_s": 3.0, "lifetime_ps": 18, "percent_of_heat": 1.2}, {"branch": 2, "at": "q = (1/11, 0, 0)", "equivalent_wavevectors": 6, "frequency_cm-1": 22, "speed_km_per_s": 3.3, "lifetime_ps": 10, "percent_of_heat": 1.1}], "heat_capacity_weighted_anharmonic_linewidth_percent_of_frequency": 2.7, "cubic_forces_at_classical_thermal_displacements_percent_of_harmonic": 20, "four_phonon_percent_of_heat_carrying_phonons_scattering": 12, "tunnelling_percent_of_conductivity": 9}, "ground_state": {"method": "r²SCAN", "program": "dft", "energy_above_hull_meV_per_atom": 26, "magnetic_order": "antiferromagnetic"}, "notes_on_the_results": {"notes": ["The forces are those of the antiferromagnetic state that was calculated, at 0 K. Its spins then have less symmetry than the crystal, so the fit averages the force constants over their domains, and misses the harmonic forces by 0.9%. Heat that the spins carry is left out, and so is their scattering of phonons. That scattering would lower the lattice's part, above all where the spins are disordered. In our test at 300 K, MnF₂, MnO and MnTe, and NiO and Fe₂O₃ with a U, came out at 0.7 to 1.4 times their measured conductivities, but Cr₂O₃ at 3.4 times.", "The conductivity would be 14% higher without four-phonon scattering, and unchanged in the relaxation-time approximation.", "Our own correction for the longest sound waves, which phono3py's mesh samples poorly, gives 8% of the conductivity.", "The grains' walls are taken to scatter every phonon. The conductivity in grains includes 0.29 W/(m K) of tunnelling, which was calculated again with the walls' scattering added to the modes' widths. The values by axis within one grain include tunnelling.", "Tunnelling isn't calculated again for the mean values without four-phonon scattering and with one isotope of each element, but is held at 0.28 W/(m K).", "By the fitted force constants, the lowest optical mode at Γ is 92 cm⁻¹, moving the atoms mostly perpendicular to c, with 70% of its kinetic energy on Ba and 11% on Sb; and the lowest mode of the waves that double the cell, at L, is 41 cm⁻¹, moving the atoms mostly perpendicular to c, with 48% of its kinetic energy on Ba, 20% on O, 18% on Sb and 14% on Ru. A mode can be low because its atoms are heavy, so these shares needn't show which atom is held most loosely.", "A separate calculation of its harmonic spectrum, by frozen waves, found no imaginary mode at its own wavevectors.", "The remaining notes are on the crystal's structure and ground state.", "A non-collinear magnetic order, of which none was calculated, is likely to be lower.", "Without a U, the gap in r²SCAN of a compound with moments on an open d shell can be several times too narrow."]}, "run_times": {"this_property": ["Drawing of randomly displaced supercells: 2 s on 4 vCPUs (AMD EPYC).", "r²SCAN single point, 82 runs (spin-polarised): from 19 s (54 atoms, 12 k-points) to 66 s (90 atoms, 12 k-points) on 16 vCPUs (AMD EPYC), summing to 48 min.", "PBEsol+U single point (18 atoms, 36 k-points, spin-polarised): 21 s on 4 vCPUs (AMD EPYC).", "PBEsol+U single point (18 atoms, 128 k-points, spin-polarised): 19 s on 16 vCPUs (AMD EPYC).", "PBEsol+U relaxation (18 atoms, 36 k-points, spin-polarised, 6 steps): 15 s on 16 vCPUs (AMD EPYC).", "PBEsol+U single point with band energies, 2 runs (18 atoms, 128 k-points, spin-polarised): 18 s (bands at 10 k-points) and 27 s (bands at 66 k-points) on 16 vCPUs (AMD EPYC).", "PBEsol+U DFPT permittivity and Born charges with their ground state (18 atoms, 90 k-points, further k-points of its own for the field's response, spin-polarised): 63 s on 16 vCPUs (AMD EPYC).", "phono3py and FourPhonon, phonon Boltzmann transport with three-phonon scattering and randomly sampled four-phonon processes, after a fit of force constants to given forces (9 atoms, 1,089 three-phonon q-points): 4.8 min on 16 vCPUs (AMD EPYC).", "Together these used 15 vCPU-hours."]}}